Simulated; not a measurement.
{"formula": "Sc4Ni2Cu", "space_group": "R-3m", "property": "optical response and colour of a metal", "method": {"name": "r²SCAN", "program": "dft", "known_error": "In our tests on 21 metals, its reflectance near 633 nm missed the measured one by 4 percentage points in the median, but by 19 to 28 in copper, TiN and AuAl₂, and in an earlier test by 38 in VN."}, "notes": ["The spectrum is that of independent particles, without local fields or spin–orbit coupling. The free electrons' damping isn't calculated, but taken as 0.1 eV. The transitions between bands are smeared by 0.1 eV, and their lifetimes, which would smooth peaks and dips, are left out.", "A reflectance is a flat surface's at normal incidence, and the colour is that of its mirror reflection in daylight. They and ε are means over polarisations. The film is free-standing and has that mean ε, and the sunlight is AM1.5G. The sphere is far smaller than the wavelength, and a value for a range is a mean over photon energy. The dip is the lowest clear local minimum from 390 to 750 nm, and its place is only rough.", "The lowest plasmon is taken as the first energy at which ε₁ rises through zero with an ε₂ under 2, or under 5 if that zero is sharp. The strongest peak of energy loss can lie far higher. Over 8 eV ε₁ often grazes zero, so the plasmon can be many eV wide, and another zero could have counted. Its energy hasn't been tested against measurement."], "values": {"unscreened_plasma_energy_of_free_electrons_eV": 3.62, "polarisation_of_plasmon_and_onset": "none, as they are those of the mean ε", "lowest_plasmon_eV": 12.92, "interband_onset_eV": null, "reflectance_percent": {"450 nm": 42, "550 nm": 38, "633 nm": 45, "650 nm": 45}, "permittivity_at_633_nm": {"ε1": -0.86, "ε2": 11}, "dip_in_reflectance": {"wavelength_nm": 550, "reflectance_percent": 38}, "interband_ε2": {"0.5 eV": 94, "0.75 eV": 46, "1 eV": 29, "1.25 eV": 18, "1.5 eV": 11, "2 eV": 10, "3 eV": 11, "5 eV": 8.5}, "plasmonic_quality_−ε1/ε2_at_633_nm": 0.08, "colour_CIELAB": {"L*": 69, "a*": 4, "b*": -2, "C*": 5}, "sunlight_absorbed_by_an_opaque_piece_percent": 44, "daylight_through_a_10_nm_film_percent": 40, "width_of_hyperbolic_range_eV": 0.0, "absorption_of_a_small_sphere_in_water_um2_per_um3": {"400 to 700 nm": 20, "700 to 1350 nm": 8.5}, "mean_interband_ε2_from_800_to_2500_nm": 35}, "structure": {"cell": {"a": 4.478, "c": 21.468}, "sites": [["Sc", "6c", 0, 0, 0.1284], ["Sc", "6c", 0, 0, 0.3794], ["Ni", "6c", 0, 0, 0.2539], ["Cu", "3a", 0, 0, 0]], "relaxed_in": "r²SCAN", "starting_structure": "a calculated one from the Alexandria database"}, "ground_state": {"method": "r²SCAN", "program": "dft", "energy_above_hull_meV_per_atom": 61, "magnetic_order": "none"}, "notes_on_the_results": {"notes": ["The free electrons' plasma energy is 3.62 eV (3.6 across c and 3.7 along c). The mean ε₁ first rises through zero at 2.07 eV, but with an ε₂ of 9.6 that is too damped to count as a plasmon. The lowest zero that is sharp, or has little loss, is the plasmon at 12.92 eV.", "Up to 8 eV, the mean ε₂ of the transitions between bands has a local peak of 12 at 2.6 eV. It is already over 1 at 0.3 eV, the lowest energy that is looked at, so no onset is given. A clear window, in which it stays under 1 just above the plasmon, is looked for only where the plasmon lies under 5 eV.", "At 633 nm, depending on the polarisation, it reflects 44% across c and 47% along c, a contrast of 4 points by the unrounded values.", "Between 0.5 and 5 eV, a small sphere of it in water absorbs with its most prominent peak at 2.08 eV, where its cross-section for each volume is 20 μm² per μm³ and ε is −1.5 + 9.4i for the polarisation that absorbs most. By 5 eV that cross-section has risen further, to 63. The sphere's plasmon needs ε₁ near −3.5 and a small ε₂.", "From 2.01 eV to 2.18 eV, ε₁ is negative for one polarisation and positive for another, and that is the widest of several such stretches. But to count as hyperbolic it has to be larger in size than ε₂ in both, and no such range is 0.05 eV wide. Within that stretch it comes nearest at 2.10 eV, where ε is 1.2 + 9.5i across c and −1.2 + 9.2i along c."]}, "run_times": {"this_property": ["r²SCAN single point with independent-particle optics (7 atoms, 500 k-points, 118 bands, k·p interpolation between the k-points): 62 s on 4 vCPUs (AMD EPYC)."]}}